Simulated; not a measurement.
{"formula": "GeP", "space_group": "P-3m1", "property": "one free layer's structure and bands, and the energy to peel it off the crystal", "method": {"name": "r²SCAN+rVV10, with HSE06 for the gap that is marked so", "program": "dft", "known_error": "In our tests its exfoliation energies lay within the wide scatter of measurements for three crystals and 35% under the one measurement for a fourth, the gaps of 11 monolayers were on average a fifth narrower than tunnelling spectra give on a substrate (which itself narrows them), and the ionisation energies of three dichalcogenides were within 0.15 eV of the usual values on a substrate, so that with the narrow gaps their affinities came out 0.4 to 0.6 eV too large, while wide-gap BN's ionisation energy was 1.5 eV too small. Those tests were all without HSE06."}, "notes": ["Here k is in the reciprocal vectors of the layer's cell.", "The layer's values leave out spin–orbit coupling.", "The layer was relaxed with about 14 Å of vacuum between its images, keeping its symmetry, and wasn't tested for distortions or unstable vibrations. Its cell is converged to about 0.3% by its stress, with any steps made between relaxations in fixed cells.", "The space group and the ground state are the bulk crystal's, as are the sizes of the errors in the later notes, though their warnings about the method hold for the layer too."], "caution": "Some of these results are doubtful; see the notes after them.", "values": {"exfoliation_energy_meV_per_Å2": 16.9, "exfoliation_energy_meV_per_atom": 48, "exfoliation_energy_from_a_better_stacking_meV_per_Å2": 18.1, "layer_band_gap_eV": 1.58, "layer_gap_is_direct": false, "layer_least_direct_gap_eV": 2.41, "layer_valence_top_at": "a point near k = (0.08, 0.03)", "layer_conduction_bottom_at": "M", "layer_band_gap_hse06_eV": 2.07, "layer_ionisation_energy_eV": 6.02, "layer_electron_affinity_eV": 4.44, "layer_magnetic_order": "none", "layer_thickness_between_outermost_nuclei_Å": 4.54, "layer_strain_when_freed_percent": -0.4, "layer_spacing_in_the_crystal_Å": 7.64, "shortest_contact_between_layers_Å": 3.75}, "structure": {"free_layer": {"layer_group_in_its_standard_setting": "p-3m1", "cell": {"a": 3.62, "b": 3.62, "gamma": 120.0}, "columns": ["element", "x", "y", "height_Å"], "atoms": [["Ge", 0.0, 0.0, -1.222], ["Ge", 0.0, 0.0, 1.222], ["P", 0.3333, 0.6667, -2.268], ["P", 0.6667, 0.3333, 2.268]], "relaxed_in": "r²SCAN+rVV10"}, "bulk_crystal": {"cell": {"a": 3.635, "c": 7.636}, "sites": [["Ge", "2c", 0, 0, 0.1602], ["P", "2d", "1/3", "2/3", 0.2962]], "relaxed_in": "r²SCAN+rVV10", "starting_structure": "a calculated one from the Alexandria database"}}, "ground_state": {"method": "r²SCAN+rVV10", "program": "dft", "energy_above_hull_meV_per_atom": 22, "magnetic_order": "none"}, "notes_on_the_results": {"notes": ["By an estimate from runs of rigid layers, the crystal would gain 1.2 meV/Å² by sliding its layers to another stacking.", "Where the edges lie is less sure than the gap, since other valleys may come close.", "In HSE06, by the DFT code, at the same positions and without spin–orbit coupling, the layer's gap is 2.07 eV, indirect by 0.89 eV. The crystal's gap in HSE06 is 0.36 eV.", "The shortest contact between the crystal's layers is P–P, which may be partly a chemical bond, unlike those in the van der Waals crystals of our tests.", "The remaining notes are on the crystal's structure and ground state.", "The crystal lies 22 meV per atom above another structure of this formula, a measured one (COD 1562070) in space group C2/m.", "The ground state's bands, in r²SCAN+rVV10, touch or overlap only slightly, and that functional can close a real gap."]}, "run_times": {"this_property": ["r²SCAN+rVV10 single point, 5 runs (4 atoms): from 5 s (225 k-points, cell with vacuum) to 55 s (2,025 k-points) on 4 vCPUs, summing to 1.7 min.", "r²SCAN+rVV10 single point (4 atoms, 2,025 k-points): 13 s on 16 vCPUs (AMD EPYC).", "r²SCAN+rVV10 relaxation in a fixed cell, 3 runs (4 atoms, 225 k-points, cell with vacuum): from 11 s to 26 s (both of those: 5 steps) on 4 vCPUs (Intel Xeon), summing to 57 s.", "r²SCAN+rVV10 single point with band energies, 2 runs (4 atoms, 49 k-points, cell with vacuum): 6 s (bands at 21 k-points) and 7 s (bands at 39 k-points) on 4 vCPUs (AMD EPYC).", "HSE06 single point with band energies, 2 runs (4 atoms): 12 s (243 k-points, bands at 4 k-points) and 14 s (98 k-points, bands at 3 k-points, cell with vacuum) on 16 vCPUs (AMD EPYC).", "Together these used 22 vCPU-minutes."]}}